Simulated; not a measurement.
{"formula": "CsYbP2O7", "space_group": "P2_1/c", "property": "magnetic ordering temperature, exchange couplings and magnons", "method": {"name": "r²SCAN fit to collinear orders' energies, with a classical Monte Carlo", "program": "The DFT code and UppASD 6.0.2", "known_error": "Our tests had too few crystals with such spins to give its error."}, "notes": ["These values belong to the calculated collinear order, which may well not be the real one, and another order would have others.", "The couplings are from the energies of collinear orders, with the relaxed crystal held. 14 runs were made, in cells of up to 88 atoms. The k-meshes have 16 to 36 points.", "The Curie–Weiss temperature is much rougher than an ordering temperature, and can have the wrong sign where couplings compete.", "With the same couplings, quantum spins S would have mean-field and Curie–Weiss temperatures (S + 1)/S times as large as these classical ones.", "The remaining notes are on the crystal's structure and ground state.", "r²SCAN binds trivalent Yb too weakly, by about 0.6 eV for each Yb atom beyond its usual error, and divalent YbCl₂ by 0.4, in our tests against measurement. It also puts Yb's filled 4f levels too high, which narrows the gap of a compound of divalent Yb or closes it.", "Beside the open 4f shell of trivalent Ce, Eu or Yb, the gap in r²SCAN usually opens at the 4f levels, and was 4 to 8 times too narrow in our tests on five oxides.", "With spin–orbit coupling a gap in r²SCAN is usually too narrow, so it needn't be nearer the real one than the gap without.", "r²SCAN can choose the wrong magnetic order, or give one to a crystal that really has none."], "caution": "Some of these results are doubtful; see the notes after them.", "values": {"curie_temperature_K": null}, "structure": {"cell": {"a": 7.88, "b": 10.805, "c": 8.756, "beta": 104.29}, "sites": [["Cs", "4e", 0.1976, 0.1908, 0.0512], ["Yb", "4e", 0.2369, 0.5997, 0.2545], ["P", "4e", 0.1314, 0.5961, 0.8235], ["P", "4e", 0.4276, 0.6298, 0.6835], ["O", "4e", -0.0021, 0.4974, 0.2704], ["O", "4e", 0.0863, 0.7267, 0.7607], ["O", "4e", 0.1519, 0.5864, 0.9986], ["O", "4e", 0.3193, 0.5597, 0.7933], ["O", "4e", 0.3295, 0.6046, 0.5148], ["O", "4e", 0.3917, 0.0717, 0.7712], ["O", "4e", 0.4378, 0.734, 0.2281]], "relaxed_in": "r²SCAN", "starting_structure": "a measured one from the Crystallography Open Database"}, "ground_state": {"method": "r²SCAN", "program": "dft", "energy_above_hull_meV_per_atom": 0, "magnetic_order": "ferromagnetic", "kind_of_order_is_decided_in_this_method": false}, "notes_on_the_results": {"notes": ["Because of the f moments of Yb, none of the figures below is given as a value.", "They are fitted to E = −Σ J e·e over pairs of unit vectors, so a positive J favours parallel spins. There are 7 couplings, out to 7.1 Å, which take in those of longer bonds. Of the couplings, 1 is too small to tell from none, and taken as none. The fit misses the energies by 0.00 meV per spin, where those energies span 0.11 meV per spin. The spins are Yb 1.0 μB, by the orders' net moments. Spin–orbit coupling is left out, and the functional describes the f moments of Yb badly, so what follows may be far from the truth. One of the orders lies 0.07 meV per spin below the calculated order.", "The chief couplings in meV, each with the first atom's number of such neighbours: Yb–Yb −0.03 (2 at 5.45 Å), −0.03 (1 at 5.50 Å), +0.02 (1 at 5.61 Å), +0.01 (2 at 6.56 Å), +0.01 (2 at 6.82 Å), 0.00 (1 at 7.13 Å).", "All of one atom's couplings add up to: Yb −0.03 meV.", "Cooled in UppASD, the model ends in a spiral with a period of about 9.2 Å, 0.07 meV per spin below this order. In that state the Yb–Yb pairs at 5.45 Å that are parallel in this order have a mean cosine of −0.98, and the Yb–Yb pairs at 5.50 Å that are parallel in this order have a mean cosine of −1.00.", "In a classical Monte Carlo (UppASD) the cooled state orders at 0.22 K, against 0.45 K in mean field. That state isn't the collinear order that was calculated. The Curie–Weiss temperature is −0.10 K for these classical spins.", "The remaining notes are on the crystal's structure and ground state.", "The magnetic order is undecided, since the lowest states are too close to rank with confidence.", "The ground state's band edges weren't searched for again with spin–orbit coupling, so its gap with that may be too wide."]}, "run_times": {"this_property": ["r²SCAN single point, 14 runs (spin-polarised): from 41 s (44 atoms, 36 k-points) to 2.4 min (88 atoms, 16 k-points) on 16 vCPUs, summing to 19 min.", "UppASD, classical Heisenberg Monte Carlo temperature scan with the model's ground state (4 spins and 18 couplings per cell, supercells of some thousands of spins): 47 s on 16 vCPUs (AMD EPYC).", "Together these used 5.4 vCPU-hours."]}}